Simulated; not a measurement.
{"formula": "Sc4Ru2ZnGa", "space_group": "R-3m", "property": "electric field gradients and quadrupole couplings", "method": {"name": "r²SCAN", "program": "dft", "known_error": "In our tests on 74 crystals, 83 quadrupole couplings of various elements lay typically 10% from the measured ones, and within 25% four times in five, though small ones can be far off."}, "notes": ["The gradients are for atoms at rest. Vzz is the tensor's principal value of largest size. A coupling is the size of eQVzz/h, for the isotope's tabulated quadrupole moment Q (Stone, IAEA, INDC(NDS)-0833, 2021). A site's number counts its element's sites in the structure's order."], "caution": "Some of these results are doubtful; see the notes after them.", "values": {"sites": {"Sc1": {"Vzz_1e21_V_per_m2": 0.06, "asymmetry": 0.0, "isotope": "45Sc", "quadrupole_coupling_size_MHz": 0.297, "highest_NQR_line_MHz": 0.064}, "Sc2": {"Vzz_1e21_V_per_m2": -0.08, "asymmetry": 0.0, "isotope": "45Sc", "quadrupole_coupling_size_MHz": 0.406, "highest_NQR_line_MHz": 0.087}, "Ru": {"Vzz_1e21_V_per_m2": -0.06, "asymmetry": 0.0, "isotope": "101Ru", "quadrupole_coupling_size_MHz": 0.633, "highest_NQR_line_MHz": 0.19}, "Zn": {"Vzz_1e21_V_per_m2": 0.01}, "Ga": {"Vzz_1e21_V_per_m2": -0.03}}}, "structure": {"cell": {"a": 4.607, "c": 22.577}, "sites": [["Sc", "6c", 0, 0, 0.1239], ["Sc", "6c", 0, 0, 0.374], ["Ru", "6c", 0, 0, 0.2495], ["Zn", "3a", 0, 0, 0], ["Ga", "3b", 0, 0, 0.5]], "relaxed_in": "r²SCAN", "starting_structure": "a calculated one from the Alexandria database"}, "ground_state": {"method": "r²SCAN", "program": "dft", "energy_above_hull_meV_per_atom": 53, "magnetic_order": "none"}, "notes_on_the_results": {"notes": ["At Ga, a coarser mesh of k-points changes the gradient by 28%.", "By Löwdin's projections, Ga's p orbital along the axis of Vzz holds 0.96 electrons, and the two across it 0.95 each on average. These counts move charge from anions to cations, so they compare only between sites with like neighbours, and to about 0.03 electron. In our tests an imbalance of under 0.2 electron followed the gradient poorly.", "At Sc1, Sc2, Ru and Zn, a coarser mesh of k-points may change the gradient by up to a quarter, or by 0.04 × 10²¹ V/m² where it is small.", "At Zn the asymmetry comes out as 0.00, and 67Zn's coupling and highest NQR line as 0.041 and 0.012 MHz. Only Vzz is given as a value, and it shows only that the gradient is near zero, since in a metal so small a one may be mostly the k-mesh's noise.", "At Ga the asymmetry comes out as 0.00, with Vzz along c (towards a neighbouring Sc), and 69Ga's coupling and highest NQR line as 0.109 and 0.055 MHz. Only Vzz is given as a value, and it shows only that the gradient is near zero, since in a metal so small a one may be mostly the k-mesh's noise."]}, "run_times": {"this_property": ["r²SCAN single point with electric field gradients (8 atoms, 2,916 k-points): 13 s on 16 vCPUs (AMD EPYC).", "r²SCAN single point with electric field gradients (8 atoms, 1,372 k-points): 21 s on 4 vCPUs (AMD EPYC).", "r²SCAN single point (8 atoms, 864 k-points): 25 s on 4 vCPUs (AMD EPYC).", "Together these used 6.5 vCPU-minutes."]}}